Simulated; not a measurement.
{"formula": "BaP2O6", "space_group": "P2_12_12_1", "property": "second-order optical susceptibility", "method": {"name": "r²SCAN perturbation theory to third order, for the electrons at low frequency with the ions held", "program": "The DFT code, with our own scripts for the figures over directions", "known_error": "In our tests on 17 crystals with gaps over 1.5 eV in r²SCAN, a main entry was typically 15% from the one measured with infrared light and at worst 3 times it, in NaNO₂, and small entries were far rougher."}, "notes": ["The response has local fields but no excitons, and keeps r²SCAN's own gap, which is about 6.2 eV on its k-mesh, though a mesh can miss the band edges.", "d is half of χ⁽²⁾, in Voigt's notation with x, y and z along a, b and c. Symmetry, and Kleinman's at low frequency, gives the entries that aren't listed, and all change sign in the inverted crystal.", "A powder's d is Kurtz and Perry's root mean square over orientations, which ignores phase matching. The largest d is a size, without its sign.", "Miller's ratio is the powder's d over the cube of the mean linear susceptibility.", "The remaining notes are on the crystal's structure and ground state.", "The gap in r²SCAN is typically 20 to 30% too narrow, by our tests."], "structure": {"cell": {"a": 4.511, "b": 8.35, "c": 13.434}, "sites": [["Ba", "4a", 0.0107, 0.0554, 0.124], ["P", "4a", 0.0368, 0.3234, 0.6536], ["P", "4a", 0.0412, 0.9711, 0.3952], ["O", "4a", -0.0003, 0.868, 0.7402], ["O", "4a", 0.0249, 0.882, 0.2994], ["O", "4a", 0.0309, 0.66, 0.8829], ["O", "4a", 0.0384, 0.3814, 0.0127], ["O", "4a", 0.1319, 0.6391, 0.1155], ["O", "4a", 0.1342, 0.9558, 0.9154]], "relaxed_in": "r²SCAN", "starting_structure": "a measured one from the Crystallography Open Database"}, "values": {"powder_d_pm_per_V": 0.05, "largest_d_with_pump_and_harmonic_polarised_alike_pm_per_V": 0.08, "light_polarised_for_that_d": "at θ = 55° from z and φ = 45° from x", "d_pm_per_V": {"d14": 0.07}, "refractive_indices_for_light_polarised": {"along a": 1.633, "along b": 1.627, "along c": 1.632}, "miller_ratio_pm_per_V": 0.012}, "measured": ["Measured on Ba(PO3)2 (amorphous): refractive index 1.5899 (at 546.06 nm, melt-quenched glass).", "Measured on Ba(PO3)2 (amorphous): refractive index 1.5899 (at 546.1 nm).", "Measured on Ba(PO3)2 (amorphous): refractive index 1.585 (at 589.3 nm, melt-quenched metaphosphate glass, nominal composition)."], "ground_state": {"method": "r²SCAN", "program": "dft", "energy_above_hull_meV_per_atom": 0, "magnetic_order": "none"}, "run_times": {"this_property": ["r²SCAN DFPT Raman tensors and χ⁽²⁾ with their ground state (36 atoms, 6 k-points, 48-point k-mesh for the density and further k-points of its own for the field's response): 87 s on 16 vCPUs (AMD EPYC)."]}}